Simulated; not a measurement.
{"material": "amorphous SiO₂/largely crystalline HfO₂ with an oxide layer of 75% Ta and 25% Ba", "family": "dipole layers between amorphous silica and largely crystalline hafnia", "design": {"dopant": "Ta", "codopant": "Ba", "share": 25}, "added_cations_1e14_per_cm2": {"Ba": 1.81, "Ta": 5.44}, "method": "Learned potentials made this structure. NEP89 quenched the two films, and PET-MAD relaxed them, and then, with every mass set to 25 u, melted the middle of the stack at 5000 K, held it at 3200 K for 4.5 ps, cooled it to 1400 K in 9 ps and then to 100 K, and relaxed it. r²SCAN at 500 eV (PAW, Γ point, dipole correction) then relaxed it for up to 12 steps, towards 0.12 eV/Å. Atoms tagged 0 stayed where the potentials put them, and those tagged 2 moved as one body. The undoped stacks' and crystalline oxides' values were calculated beforehand in the DFT code, with the same PAW files. A threshold shift is the vacuum step of a blank, which is the same stack with a layer of HfO₂, less this stack's.", "check_against_measurements": "This method missed its check: for six elements, differences between mean shifts were 0.32 V off, where 0.25 was allowed and predicting no change gives 0.44. That supports a large change's direction, and not its size. The other quantities are unchecked. No measured shift was compared for Ba.", "limits": "There is no silicon channel, gate metal or fixed charge, and the layer was put at the interface by hand. The potentials have no explicit long-range electrostatics. PET-MAD's energies favour large dipoles more than r²SCAN's do, so it probably exaggerates differences between layers. The slab's free faces can set its gap. The melt's height is fixed by an assumed volume for each oxide, which the added thickness mostly repeats.", "note": "This is one small glass. Its step scatters from glass to glass by 0.6 to 1.2 V, depending on the layer, so only the mean of many is a prediction. A state's shares are as the DFT code divides it among the atoms, and another division would give other shares.", "zero_of_the_shifts": "The blank only adds HfO₂ to HfO₂, which should shift nothing, yet its vacuum step lies 0.26 ± 0.05 V from that of the stack with no layer, for an unknown cause. So the zero of these shifts is unsure by about that much, and those from the blank were mostly more negative than the measured ones.", "threshold_shift_of_all_cells_V": {"mean": -0.51, "standard_error": 0.082, "cells": 127, "mean_from_the_stack_with_no_layer": -0.246}, "r2SCAN": {"vacuum_step_hafnia_less_silica_eV": -1.073, "slab_gap_eV": 2.986, "highest_filled_state_shares": {"Si": 0.04, "O": 0.94, "Hf": 0.01, "Ta": 0.0, "Ba": 0.02}, "lowest_empty_state_shares": {"Si": 0.0, "O": 0.34, "Hf": 0.04, "Ta": 0.62, "Ba": 0.0}, "threshold_shift_V": -0.401, "largest_force_left_eV_per_angstrom": 0.35, "dopants": {"Ba": {"effective_coordination_number": 5.18, "oxygen_bond_angstrom": 2.717, "share_of_its_oxygens_on_Si": 0.4, "share_of_its_oxygens_on_Hf": 0.1}, "Ta": {"effective_coordination_number": 4.5, "oxygen_bond_angstrom": 1.918, "share_of_its_oxygens_on_Si": 0.18, "share_of_its_oxygens_on_Hf": 0.45}}, "Si_O_Si_bridges": 44, "oxygens_on_one_Si": 8, "O_O_bonds": 0}, "structure_from_the_learned_potentials": {"cell_angstrom": [10.5, 10.5, 30.0], "elements": "Si Si O O O O O Si O O Si O O O Si O O O Si O O Si Si O O O O Si O O O O Si O Si O Si O Si O O O O O Si O Si Si Si O O Si Si O O O O O O Si O O O O O Si O Si Si O Si O O O O Hf O Hf Hf Hf O O O O O O Hf Hf Hf O O O Hf Hf Hf O O O O O Hf O O O O Hf Hf O O Hf O Hf O O O Hf Hf O O O Hf Hf O O Hf O Hf Hf O Hf O Hf O O O O O O O O O O O O Ta Ta O O O O O O O O Ta O O O Ta O O Ta O Ba Ta Ba O O O", "tags": "0001110101000000110010010001101100011110110111111000000001011011000101102221221221121121121221121121222211112222121212121211112221221111111122221111111111111111111111111", "positions_angstrom": [[7.484, 8.54, 6.296], [7.099, 0.85, 6.284], [1.597, 6.34, 5.954], [6.741, 8.792, 12.24], [3.909, 6.575, 10.825], [8.309, 0.242, 11.845], [4.735, 9.194, 8.962], [1.933, 9.387, 11.654], [6.748, 2.186, 5.418], [10.05, 1.996, 11.348], [2.865, 2.581, 6.421], [6.34, 3.605, 7.529], [8.898, 7.745, 6.343], [1.711, 3.65, 5.984], [1.023, 4.974, 6.595], [5.766, 0.5, 7.184], [1.27, 6.32, 10.509], [5.215, 4.976, 12.334], [5.43, 6.338, 6.06], [4.28, 2.982, 5.781], [5.645, 0.686, 12.13], [6.027, 9.98, 8.435], [9.657, 0.68, 8.115], [5.54, 7.237, 13.952], [5.428, 6.012, 7.675], [2.886, 7.628, 7.91], [1.308, 4.886, 8.197], [2.424, 6.603, 11.581], [8.106, 7.285, 14.182], [9.919, 5.189, 6.403], [6.678, 10.434, 9.863], [2.563, 5.5, 12.769], [6.574, 5.019, 8.311], [10.076, 2.051, 8.909], [5.82, 3.424, 5.988], [1.686, 2.938, 10.268], [6.806, 10.235, 11.479], [3.756, 2.349, 12.892], [8.17, 5.892, 15.111], [6.456, 7.503, 5.63], [3.9, 1.507, 10.308], [10.048, 4.493, 9.977], [7.07, 8.876, 7.844], [2.023, 7.957, 12.4], [4.865, 5.208, 10.769], [6.272, 5.122, 9.907], [6.825, 8.18, 13.772], [4.054, 1.154, 11.913], [9.722, 0.385, 11.066], [3.097, 2.569, 8.02], [2.08, 8.963, 5.824], [1.762, 10.338, 6.655], [2.645, 7.499, 6.306], [8.332, 1.097, 7.304], [2.472, 10.2, 8.098], [7.482, 9.965, 5.484], [10.321, 6.966, 8.354], [2.326, 8.884, 10.176], [4.007, 6.961, 5.616], [0.453, 5.714, 9.296], [3.046, 10.402, 12.19], [2.395, 1.121, 5.9], [9.545, 10.307, 9.512], [3.957, 4.112, 10.012], [0.201, 0.15, 6.984], [9.241, 6.435, 7.233], [7.943, 5.784, 7.924], [0.085, 2.945, 10.12], [3.154, 8.936, 8.832], [0.446, 10.042, 11.726], [3.16, 2.778, 9.62], [5.884, 4.93, 5.332], [5.577, 4.133, 22.652], [5.579, 7.633, 22.645], [8.104, 0.639, 22.846], [5.108, 7.933, 20.577], [8.101, 7.638, 22.843], [4.32, 0.633, 24.229], [7.989, 8.952, 19.086], [9.57, 4.135, 24.241], [2.85, 7.63, 22.836], [3.102, 7.274, 14.787], [7.131, 6.094, 16.396], [0.33, 0.646, 22.648], [1.504, 9.242, 21.051], [7.981, 1.478, 16.486], [4.322, 4.131, 24.234], [8.803, 4.146, 20.697], [2.716, 9.996, 19.676], [5.61, 2.385, 24.609], [1.091, 7.507, 18.896], [0.326, 4.133, 22.658], [9.57, 7.636, 24.23], [7.051, 5.731, 18.298], [0.106, 7.53, 20.622], [3.171, 2.379, 24.664], [4.346, 9.828, 20.864], [0.097, 0.361, 15.375], [0.362, 9.388, 24.592], [3.041, 6.462, 17.32], [1.738, 9.384, 23.125], [0.328, 7.632, 22.647], [2.854, 0.636, 22.838], [3.171, 9.381, 24.65], [6.99, 5.193, 20.714], [5.825, 0.594, 20.102], [9.967, 0.928, 20.552], [8.971, 7.078, 18.551], [8.42, 5.891, 24.662], [9.574, 0.637, 24.232], [5.581, 0.643, 22.65], [1.734, 2.383, 23.138], [6.385, 10.014, 18.218], [5.61, 9.384, 24.596], [2.591, 2.228, 17.127], [6.986, 5.886, 23.134], [1.667, 2.956, 18.729], [8.102, 4.136, 22.855], [4.191, 0.816, 18.85], [3.172, 5.886, 24.66], [5.12, 4.197, 20.432], [6.989, 9.388, 23.133], [4.342, 6.062, 20.731], [8.221, 4.005, 18.57], [2.694, 6.076, 19.383], [6.092, 2.432, 20.76], [4.319, 7.63, 24.224], [1.734, 5.88, 23.137], [8.423, 9.386, 24.661], [0.051, 6.407, 17.466], [0.361, 5.888, 24.608], [6.986, 2.387, 23.14], [6.812, 9.36, 20.858], [5.432, 1.155, 16.142], [9.508, 9.299, 20.346], [10.393, 3.02, 16.871], [4.325, 9.196, 16.613], [6.466, 7.502, 19.13], [2.884, 0.496, 15.084], [1.647, 6.157, 21.05], [8.422, 2.386, 24.668], [5.61, 5.884, 24.601], [0.362, 2.383, 24.611], [2.851, 4.132, 22.852], [6.868, 10.451, 16.447], [0.088, 9.912, 16.831], [1.106, 4.937, 18.369], [6.827, 9.477, 14.825], [3.115, 3.927, 19.729], [8.988, 2.341, 21.552], [10.19, 2.87, 19.532], [0.802, 8.077, 16.353], [9.548, 5.893, 20.922], [3.526, 8.059, 19.336], [4.187, 5.884, 13.822], [9.643, 5.854, 15.838], [7.864, 4.577, 14.309], [2.077, 9.917, 17.571], [3.617, 0.635, 16.697], [8.674, 9.419, 17.099], [4.305, 4.557, 14.977], [9.079, 2.359, 17.867], [10.323, 0.728, 18.215], [1.638, 2.598, 14.382], [2.852, 8.019, 16.427], [6.192, 2.896, 13.971], [5.449, 4.674, 18.553], [8.13, 0.874, 19.408], [1.582, 1.302, 20.078]]}, "structure_after_r2SCAN": {"cell_angstrom": [10.5, 10.5, 30.0], "elements": "Si Si O O O O O Si O O Si O O O Si O O O Si O O Si Si O O O O Si O O O O Si O Si O Si O Si O O O O O Si O Si Si Si O O Si Si O O O O O O Si O O O O O Si O Si Si O Si O O O O Hf O Hf Hf Hf O O O O O O Hf Hf Hf O O O Hf Hf Hf O O O O O Hf O O O O Hf Hf O O Hf O Hf O O O Hf Hf O O O Hf Hf O O Hf O Hf Hf O Hf O Hf O O O O O O O O O O O O Ta Ta O O O O O O O O Ta O O O Ta O O Ta O Ba Ta Ba O O O", "tags": "0001110101000000110010010001101100011110110111111000000001011011000101102221221221121121121221121121222211112222121212121211112221221111111122221111111111111111111111111", "positions_angstrom": [[7.484, 8.54, 6.296], [7.099, 0.85, 6.284], [1.597, 6.34, 5.954], [6.942, 8.62, 11.971], [3.949, 6.535, 10.857], [8.309, 0.267, 11.824], [4.735, 9.194, 8.962], [1.919, 9.336, 11.645], [6.748, 2.186, 5.418], [10.132, 1.939, 11.347], [2.865, 2.581, 6.421], [6.34, 3.605, 7.529], [8.898, 7.745, 6.343], [1.711, 3.65, 5.984], [1.023, 4.974, 6.595], [5.766, 0.5, 7.184], [1.316, 6.276, 10.532], [5.276, 4.846, 12.274], [5.43, 6.338, 6.06], [4.28, 2.982, 5.781], [5.633, 0.458, 12.111], [6.027, 9.98, 8.435], [9.657, 0.68, 8.115], [5.834, 7.029, 13.74], [5.428, 6.012, 7.675], [2.886, 7.628, 7.91], [1.308, 4.886, 8.197], [2.466, 6.554, 11.621], [8.423, 7.079, 13.779], [9.919, 5.189, 6.403], [6.714, 10.472, 9.816], [2.648, 5.462, 12.812], [6.574, 5.019, 8.311], [10.076, 2.051, 8.909], [5.82, 3.424, 5.988], [1.73, 2.89, 10.273], [6.86, 10.149, 11.405], [3.901, 2.306, 12.813], [8.619, 5.649, 14.637], [6.456, 7.503, 5.63], [3.978, 1.473, 10.26], [10.088, 4.467, 9.999], [7.07, 8.876, 7.844], [2.072, 7.926, 12.414], [4.897, 5.163, 10.75], [6.304, 5.112, 9.899], [7.1, 7.954, 13.474], [4.106, 1.077, 11.86], [9.739, 0.345, 11.061], [3.097, 2.569, 8.02], [2.08, 8.963, 5.824], [1.762, 10.338, 6.655], [2.645, 7.499, 6.306], [8.332, 1.097, 7.304], [2.472, 10.2, 8.098], [7.482, 9.965, 5.484], [10.321, 6.966, 8.354], [2.325, 8.838, 10.169], [4.007, 6.961, 5.616], [0.469, 5.709, 9.313], [2.976, 10.435, 12.11], [2.395, 1.121, 5.9], [9.557, 10.294, 9.5], [3.986, 4.098, 9.958], [0.201, 0.15, 6.984], [9.241, 6.435, 7.233], [7.943, 5.784, 7.924], [0.126, 2.92, 10.122], [3.154, 8.936, 8.832], [0.412, 9.936, 11.714], [3.204, 2.745, 9.613], [5.884, 4.93, 5.332], [5.796, 3.778, 22.196], [5.799, 7.279, 22.189], [8.324, 0.285, 22.39], [5.432, 7.594, 20.066], [8.321, 7.283, 22.387], [4.54, 0.278, 23.773], [8.302, 8.683, 18.676], [9.79, 3.781, 23.785], [3.07, 7.275, 22.38], [3.481, 7.277, 14.8], [7.596, 5.714, 15.96], [0.549, 0.291, 22.192], [1.817, 8.881, 20.597], [8.137, 1.226, 16.207], [4.541, 3.776, 23.778], [9.086, 3.816, 20.332], [2.998, 9.805, 19.327], [5.83, 2.03, 24.153], [1.472, 7.274, 18.469], [0.546, 3.779, 22.202], [9.79, 7.282, 23.774], [7.454, 5.437, 17.865], [0.372, 7.188, 20.143], [3.39, 2.024, 24.208], [4.611, 9.395, 20.426], [0.272, 0.146, 14.976], [0.582, 9.033, 24.136], [2.924, 6.002, 16.892], [1.958, 9.029, 22.669], [0.548, 7.277, 22.191], [3.074, 0.282, 22.382], [3.391, 9.026, 24.194], [7.256, 4.931, 20.346], [6.134, 0.284, 19.781], [10.19, 0.604, 20.178], [9.41, 6.818, 18.102], [8.64, 5.537, 24.206], [9.793, 0.283, 23.776], [5.801, 0.289, 22.194], [1.954, 2.029, 22.682], [6.61, 9.723, 17.898], [5.83, 9.03, 24.14], [2.781, 2.052, 16.835], [7.206, 5.531, 22.678], [1.94, 2.682, 18.483], [8.322, 3.782, 22.399], [4.479, 0.659, 18.611], [3.392, 5.532, 24.204], [5.474, 3.893, 19.977], [7.209, 9.033, 22.677], [4.634, 5.769, 20.244], [8.482, 3.678, 18.241], [2.976, 5.71, 18.97], [6.482, 2.147, 20.379], [4.539, 7.276, 23.768], [1.954, 5.526, 22.681], [8.643, 9.032, 24.205], [0.522, 6.119, 16.998], [0.58, 5.533, 24.152], [7.206, 2.033, 22.684], [7.082, 8.982, 20.462], [5.639, 1.024, 15.801], [9.813, 8.977, 19.944], [10.517, 2.838, 16.364], [4.624, 9.138, 16.325], [6.83, 7.198, 18.65], [3.055, 0.4, 14.766], [1.905, 5.825, 20.597], [8.642, 2.031, 24.212], [5.83, 5.53, 24.145], [0.582, 2.028, 24.155], [3.07, 3.778, 22.396], [6.982, 10.22, 16.126], [0.29, 9.678, 16.415], [1.281, 4.588, 18.122], [7.1, 9.24, 14.528], [3.446, 3.63, 19.362], [9.274, 2.002, 21.19], [10.435, 2.544, 19.159], [1.158, 7.939, 16.016], [9.796, 5.579, 20.482], [3.925, 7.759, 18.581], [4.348, 5.819, 13.794], [10.106, 5.679, 15.336], [8.362, 4.353, 13.785], [2.343, 9.738, 17.271], [3.832, 0.499, 16.334], [8.906, 9.201, 16.708], [4.578, 4.501, 14.932], [9.352, 2.098, 17.455], [10.591, 0.511, 17.816], [1.659, 2.51, 14.126], [3.144, 7.86, 16.527], [6.39, 2.88, 13.791], [5.814, 4.418, 18.109], [8.359, 0.465, 19.106], [1.864, 1.029, 19.809]]}, "run_times": ["melt and quench of 2 cells with the learned potential PET-MAD, 64 runs (169 atoms): 2,035 to 5,130 s each on 4 vCPUs (AMD EPYC, Intel Xeon).", "r²SCAN relaxation, 128 runs (169 atoms): 124 to 1,449 s each on 16 vCPUs (AMD EPYC, Intel Xeon).", "HSE06 single point, 4 runs (169 atoms): 440 to 736 s each on 16 vCPUs (AMD EPYC, Intel Xeon)."]}